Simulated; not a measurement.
{"formula": "Cs2Cu2F7", "space_group": "C2/m", "property": "effective masses", "method": {"name": "r²SCAN without spin–orbit coupling or phonons, as the bare bands' conductivity masses, averaged over each edge's carriers at 300 K", "program": "The DFT code and BoltzTraP2 26.3.1"}, "notes": ["A carrier's mass is the harmonic mean over directions.", "The distance to the next band is the least at one k-point, among the states within 0.1 eV of the edge.", "The masses are averaged over magnetic domains.", "The moments are held in their order, which a real crystal may have lost at 300 K. Another order, even of nearly the same energy, can halve or double a heavy mass.", "Values are capped at 50 mₑ. A heavier mass is only rough, and the interpolation's noise can make it far too light.", "The remaining notes are on the crystal's structure and ground state.", "r²SCAN can choose the wrong magnetic order, or give one to a crystal that really has none."], "caution": "Some of these results are doubtful; see the notes after them.", "values": {"electron_mass_mₑ": 31, "electron_masses_by_direction_mₑ": {"along b": 20, "at 2° from the normal to the bc plane": 23, "at 2° from c": "over 50"}, "electron_density_of_states_mass_mₑ": 21, "effective_density_of_conduction_states_at_300_K_per_cm3": 2.4e+21, "distance_to_the_next_conduction_band_of_its_spin_eV": 0.52, "hole_mass_mₑ": 9.6, "hole_masses_by_direction_mₑ": {"at 8° from the normal to the ab plane": 6.3, "at 8° from a": 8.9, "along b": 25}, "hole_density_of_states_mass_mₑ": 12, "effective_density_of_valence_states_at_300_K_per_cm3": 1.1e+21, "distance_to_the_next_valence_band_of_its_spin_eV": 0.0}, "structure": {"cell": {"a": 6.357, "b": 13.409, "c": 4.837, "beta": 114.06}, "sites": [["Cs", "4g", 0, 0.1706, 0], ["Cu", "4i", 0.3252, 0, 0.6646], ["F", "2c", 0, 0, 0.5], ["F", "4i", 0.3547, 0, 0.177], ["F", "8j", 0.184, 0.3662, 0.3376]], "relaxed_in": "r²SCAN", "starting_structure": "a calculated one from the Alexandria database"}, "ground_state": {"method": "r²SCAN", "program": "dft", "energy_above_hull_meV_per_atom": 70, "magnetic_order": "antiferromagnetic", "kind_of_order_is_decided_in_this_method": false}, "notes_on_the_results": {"notes": ["Electrons: 19.6 mₑ along b, 23.2 at 2° from the normal to the bc plane and 300 at 2° from c, with a harmonic mean of 30.8. Their density-of-states mass, with all bands and valleys, is 20.7 mₑ. At the edge's own wavevector, the next band of its spin lies 0.68 eV higher. Among the states within 0.1 eV of the edge, that vertical distance falls to about 0.52 eV.", "The magnetic cell is twice as large as the crystal's primitive cell. That folds the bands, so the next band can be the same one, brought from another wavevector.", "The remaining notes are on the crystal's structure and ground state.", "The magnetic order is undecided, since the lowest states are too close to rank with confidence.", "The gap depends on the order: in r²SCAN and on the same k-points, another state, with a net moment of 1.0 μB per formula unit, has a gap that is 0.18 eV narrower.", "Without a U, the gap in r²SCAN of a compound with moments on an open d shell can be several times too narrow."], "on_the_method": {"known_error": "We have no test on magnets or on bands as narrow as its electrons' and holes', whose masses depend strongly on the functional, and whose real carriers often hop as small polarons."}}, "run_times": {"this_property": ["r²SCAN single point with band energies, 6 runs (22 atoms, 120 k-points, spin-polarised): from 33 s (bands at 2 k-points) to 1.7 min (bands at 320 k-points) on 16 vCPUs, summing to 5.8 min.", "BoltzTraP2, band interpolation and Boltzmann transport (22 atoms, 8 bands, 542 irreducible k-points): 8 s on 4 vCPUs (AMD EPYC).", "Together these used 93 vCPU-minutes."]}}